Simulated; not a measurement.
{"formula": "Y4BiSe2", "space_group": "Cmcm", "property": "Bader charges", "method": {"name": "r²SCAN+rVV10, with Bader's analysis of the density", "program": "our DFT code", "known_error": "In our tests on over 100 crystals, our DFT code's and VASP's mean charges of an element differed by 0.01 e in the median, and by about 0.3 e at most, in perchlorates, where our DFT code's match a calculation with all the electrons."}, "notes": ["Sites are numbered by element in the order of the structure's list, and are given only where an element's atoms differ by 0.05 e or more.", "A Bader charge is not an oxidation state: in a salt it's usually smaller, and in an alloy it also counts how the atoms share the space.", "Our own script averages the atoms' charges, and gives any maximum of the density on a bond between two like atoms of a non-metal or metalloid to those atoms.", "Electrons between the atoms, as in an electride, count as an atom's unless the density has a maximum there.", "The values leave out spin–orbit coupling."], "structure": {"cell": {"a": 4.153, "b": 13.24, "c": 13.691}, "sites": [["Y", "4a", 0, 0, 0], ["Y", "4c", 0, 0.433, 0.25], ["Y", "8f", 0, 0.2672, 0.6195], ["Bi", "4c", 0, 0.1073, 0.25], ["Se", "8f", 0, 0.366, 0.0592]], "relaxed_in": "r²SCAN+rVV10", "starting_structure": "a calculated one from the Alexandria database"}, "values": {"mean_charges_e": {"Y": 1.4, "Bi": -1.98, "Se": -1.8}, "charges_of_unlike_sites_e": {"Y1": 1.58, "Y2": 1.41, "Y3": 1.3}, "mean_basin_volumes_Å3": {"Y": 19.6, "Bi": 46.0, "Se": 31.9}}, "ground_state": {"method": "r²SCAN+rVV10", "program": "our DFT code", "energy_above_hull_meV_per_atom": 21, "magnetic_order": "none"}, "run_times": {"this_property": ["Our DFT code, r²SCAN+rVV10 single point with Bader charges (14 atoms, 240 k-points): 20 s on 16 vCPUs (AMD EPYC)."]}}